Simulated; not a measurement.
{"formula": "DyNiGa4", "space_group": "Cmcm", "property": "plasma frequency and Fermi velocity", "method": {"name": "r²SCAN", "program": "Our DFT code and BoltzTraP2 26.3.1", "known_error": "In our tests on 28 metals, its plasma frequencies missed the measured ones by 13% in the median and were mostly too high, most of all in the magnets Fe and FeSn, at 1.7 and 2.6 times the measured."}, "notes": ["BoltzTraP2 interpolated the bands from 1224 irreducible k-points. The sums over the Fermi surface are at 300 K, without spin–orbit coupling. The plasma frequency is Drude's, unscreened. All electrons are taken to have one mean free path λ, which isn't calculated. Correlations that make electrons heavier are left out.", "The remaining notes are on the crystal's structure and ground state.", "Dy is calculated as trivalent, with its 4f electrons held in the core, so their moment and levels are left out. Its PAW file is pslibrary's, regenerated with an added f projector that was set by agreement with VASP."], "values": {"plasma_frequency_eV": 4.8, "rms_fermi_velocity_1e5_m_per_s": 7.05, "resistivity_times_mean_free_path_1e-16_ohm_m2": 16.2, "lowest_plasma_frequency_eV": 3.61, "highest_plasma_frequency_eV": 5.51, "resistivity_times_mean_free_path_along_best_axis_1e-16_ohm_m2": 13.0, "resistivity_times_mean_free_path_along_worst_axis_1e-16_ohm_m2": 25.6}, "structure": {"cell": {"a": 4.056, "b": 15.141, "c": 6.525}, "sites": [["Dy", "4c", 0, 0.3811, 0.25], ["Ni", "4c", 0, 0.7243, 0.25], ["Ga", "4a", 0, 0, 0], ["Ga", "4c", 0, 0.5713, 0.25], ["Ga", "8f", 0, 0.1861, 0.052]], "relaxed_in": "r²SCAN", "starting_structure": "a calculated one from the Materials Project"}, "ground_state": {"method": "r²SCAN", "program": "our DFT code", "energy_above_hull_meV_per_atom": 0, "magnetic_order_without_4f_moments": "none"}, "notes_on_the_results": {"notes": ["The plasma frequency is 5.51 eV along a, 5.08 along c and 3.61 along b, with a root mean square of 4.80. On their own k-mesh, these sums have 0.30 states per eV and atom at the Fermi level.", "The resistivity times λ is 13.0 × 10⁻¹⁶ Ω m² along a, 14.5 along c and 25.6 along b, with a harmonic mean of 16.2."]}, "run_times": {"this_property": ["Our DFT code, r²SCAN single point with band energies, 7 runs (12 atoms, 240 k-points): from 12 s (bands at 80 k-points) to 42 s (bands at 1,224 k-points) on 16 vCPUs, summing to 2.6 min.", "BoltzTraP2, band interpolation and Boltzmann transport, 4 runs (12 atoms, 6 bands): from 6 s (201 irreducible k-points) to 13 s (1,224 irreducible k-points) on 4 vCPUs (AMD EPYC), summing to 32 s.", "Together these used 43 vCPU-minutes."]}}